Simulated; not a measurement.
{"formula": "SrAg2Te2", "space_group": "C2/c", "property": "orbital make-up of the electronic states", "method": {"name": "r²SCAN+rVV10, with Löwdin's projections of the states", "program": "our DFT code", "known_error": "In our tests on 61 crystals, our DFT code and VASP agreed within 0.05 eV on a centre and 1 point on a share nine times in ten, but another choice of orbitals often changes a share by 10 to 60% of itself, and typically moves a centre by 0.1 eV, or by 0.3 for an early metal's d and 0.7 for a metal's p."}, "notes": ["Our DFT code projects the states on free atoms' orbitals, made orthogonal by Löwdin's method, and our own script averages over energy, so counts and shares are approximate.", "A shell's centre is the mean energy of the middle 80% of its filled states, over all its element's atoms, and its marks are the means around their 10% and 90% points. Its count includes its share of the bonds, so a formally empty shell has one too.", "Energies are from the valence-band top, and states are counted down to −12 eV, or −17 for Te 5s and Te 5p. A shell may have gaps between its marks, so its centre is a mean and needn't be a level. Weight in a distant band can pull a mark far out, and the centre too.", "The shares of the highest filled and the lowest empty state are means over any states that are degenerate with them. Those within 0.3 eV can differ, since a flatter band nearby can outweigh that state.", "The empty d shell of Sr is projected on for the shares, and not for the counts.", "The d shell of Sr is wide enough to take in part of the neighbours' states, so its weight in the filled states can be too high.", "These states are calculated without spin–orbit coupling, which would split Te 5p.", "The remaining notes are on the crystal's structure and ground state.", "r²SCAN+rVV10 puts Cu's and Ag's filled d levels too high, so such a compound's gap is typically 0.6 to 1.1 eV too narrow, and can close."], "caution": "Some of these results are doubtful; see the notes after them.", "values": {"filled_shells": {"Ag 4d": {"electrons_per_atom": 9.9, "centre_eV": -4.12, "lower_mark_eV": -4.9, "upper_mark_eV": -2.8}, "Te 5s": {"electrons_per_atom": 1.8, "centre_eV": -11.01, "lower_mark_eV": -11.3, "upper_mark_eV": -9.0}, "Te 5p": {"electrons_per_atom": 5.1, "centre_eV": -2.36, "lower_mark_eV": -4.8, "upper_mark_eV": -0.7}}, "shares_within_0.3_eV_of_the_valence_band_top_percent": {"Te 5p": 72, "Ag 4d": 17, "Sr 4d": 6, "Te 5s": 1, "the rest": 4}, "shares_within_0.3_eV_of_the_conduction_band_bottom_percent": {"Sr 4d": 37, "Te 5p": 10, "Te 5s": 4, "Ag 4d": 2, "the rest": 46}, "shares_of_the_highest_filled_state_percent": {"Te 5p": 79, "Ag 4d": 15, "Sr 4d": 3, "the rest": 2}, "shares_of_the_lowest_empty_state_percent": {"Sr 4d": 53, "Te 5p": 4, "Ag 4d": 2, "the rest": 42}}, "structure": {"cell": {"a": 4.96, "b": 18.001, "c": 6.793, "beta": 91.13}, "sites": [["Ag", "8f", 0.2527, 0.0596, 0.1347], ["Sr", "4e", 0, 0.3113, 0.25], ["Te", "4e", 0, 0.6893, 0.25], ["Te", "4e", 0, 0.9301, 0.25]], "relaxed_in": "r²SCAN+rVV10", "starting_structure": "a calculated one from the Alexandria database"}, "ground_state": {"method": "r²SCAN+rVV10", "program": "our DFT code", "energy_above_hull_meV_per_atom": 92, "magnetic_order": "none"}, "notes_on_the_results": {"notes": ["The rest of the states lies in shells that aren't named, such as most elements' outer s, or in no orbital, as between the atoms. At the conduction-band bottom it is so large that the named shells are a poor description. Most metals' empty p shells aren't projected on, so their neighbours' counts and shares take in part of that weight.", "The remaining notes are on the crystal's structure and ground state.", "Another structure of this formula, one from OQMD in space group P-3m1, lies 71 meV per atom below the crystal."]}, "run_times": {"this_property": ["Our DFT code, r²SCAN+rVV10 single point with density of states, 2 runs (10 atoms, 144 k-points, 1,152-point k-mesh for the density of states): 72 to 80 s each on 16 vCPUs (Intel Xeon).", "Of these, the runs added for the analysis of the shells (methods run: r²SCAN+rVV10) used 21 vCPU-minutes.", "Of these, the runs added for the analysis of the band edges (methods run: r²SCAN+rVV10) used 19 vCPU-minutes.", "A calculation may also rest on runs that weren't added for it."]}}